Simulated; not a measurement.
{"material": "amorphous Si₀.₇Zr₀.₃O₁.₄₅N₀.₃₆ on InP", "family": "amorphous insulators on silicon, germanium and other cubic channels", "design": {"channel": "InP", "host": "Si", "guest": "Zr", "share": 0.3, "nitrogen": 0.2}, "what": "one cell of amorphous Si₀.₇Zr₀.₃O₁.₄₅N₀.₃₆", "formula": "Zr12N14O59Si28", "method": "Quenched from the melt with the learned potential PET-MAD, which also gave the vibrations, and relaxed with its cell in r²SCAN (our DFT code). The gap with vibrations is from one snapshot, so its difference from the gap at rest is noisy. A gap is at Γ. It passes over one filled level for every 20 anions, and up to as many empty ones that are spread over fewer than ten atoms. The optical permittivity is from r²SCAN in VASP.", "check_against_measurements": {"summary": "This method failed its check, against internal photoemission from one group on 12 channels and photoemission from seven groups on silicon. Between channels, a change in the insulator's conduction edge over the channel's valence edge was 0.68 eV off (root mean square), where 0.5 was allowed and predicting no change gives 0.70. A change of insulator was 0.69 eV off for electrons, against 0.64, and 0.87 for holes, against 0.92. Without silica, both were about twice as far off as predicting no change. Against internal photoemission, the conduction edges of insulators other than silica lay 0.5 eV too low on silicon, on average, and 0.5 eV too high on germanium. Barriers for holes were 0.7 eV too high on average, and Al₂O₃'s and HfO₂'s on silicon 0.9 to 2.3 eV too high. Nine of the alloy channels weren't compared, SiGe among them. The channel's gap, which the barrier for electrons subtracts, is unchecked, as are the density, the permittivity and the bonds.", "properties": {}}, "caveats": ["By our own rule, a cell is partly crystallised if its cations' strongest Bragg peak is over half a perfect crystal's. Glassy ones have 0.15 to 0.4 of it, and some lie between.", "The hybrid's gaps of these glasses can miss those of real films by about 2 eV either way. Silica's is 9.9 eV against a measured 8.9 (Afanas'ev and Stesmans, 2000)."], "quench_ps": 13.8, "partly_crystallised": false, "density_g_cm3": 2.896, "optical_permittivity_zz": 2.747, "gap_ev": {"r2scan": 4.244, "hse06": 4.906, "dielectric_dependent_pbe0": 6.675, "dielectric_dependent_pbe0_with_vibrations": 6.643}, "cations": {"Si": {"anions_around": 3.964, "median_bond_angstrom": 1.641}, "Zr": {"anions_around": 5.417, "median_bond_angstrom": 2.111}}, "largest_force_left_ev_angstrom": 0.039, "structure_from_learned_potential": {"lattice_angstrom": [[11.971, 0.0, 0.0], [0.0, 11.971, 0.0], [0.0, 0.0, 11.971]], "sites_fractional": [["O", 0.8642, 0.8438, 0.6976], ["O", 0.2748, 0.2789, 0.9698], ["O", 0.584, 0.0611, 0.4254], ["O", 0.1221, 0.4339, 0.9174], ["Si", 0.6103, 0.8322, 0.8537], ["Si", 0.5198, 0.0542, 0.5407], ["Si", 0.8387, 0.8295, 0.2229], ["Si", 0.7539, 0.6159, 0.4623], ["O", 0.9856, 0.9659, 0.5729], ["O", 0.1057, 0.788, 0.662], ["N", 0.769, 0.4795, 0.223], ["Si", 0.1895, 0.916, 0.013], ["O", 0.3409, 0.7052, 0.5602], ["N", 0.5898, 0.6166, 0.1285], ["O", 0.9787, 0.6141, 0.6986], ["Zr", 0.7419, 0.0686, 0.026], ["Si", 0.4517, 0.6276, 0.8519], ["O", 0.8536, 0.5363, 0.4275], ["O", 0.1841, 0.4158, 0.3864], ["Si", 0.7349, 0.362, 0.1467], ["O", 0.8196, 0.8571, 0.3521], ["Si", 0.8877, 0.4777, 0.3053], ["O", 0.1893, 0.0448, 0.9689], ["Si", 0.0385, 0.6761, 0.1972], ["O", 0.613, 0.3198, 0.1907], ["O", 0.1851, 0.117, 0.1924], ["Si", 0.1195, 0.0899, 0.3064], ["O", 0.6656, 0.6263, 0.3619], ["O", 0.3417, 0.4843, 0.5367], ["O", 0.5473, 0.2326, 0.0043], ["O", 0.3995, 0.2579, 0.1708], ["N", 0.3504, 0.6326, 0.9544], ["O", 0.4406, 0.8073, 0.099], ["Si", 0.58, 0.2319, 0.8696], ["O", 0.1993, 0.1409, 0.4052], ["N", 0.6639, 0.1172, 0.8684], ["N", 0.7585, 0.7226, 0.1827], ["O", 0.2084, 0.9494, 0.5795], ["O", 0.8621, 0.3404, 0.9206], ["Si", 0.8875, 0.2219, 0.2705], ["Zr", 0.2959, 0.165, 0.0835], ["Zr", 0.3357, 0.2286, 0.6948], ["O", 0.2212, 0.8966, 0.1457], ["Zr", 0.3265, 0.8584, 0.5137], ["O", 0.7854, 0.5223, 0.8224], ["O", 0.3857, 0.0757, 0.3252], ["O", 0.4039, 0.1346, 0.5352], ["O", 0.6531, 0.896, 0.9734], ["Zr", 0.1001, 0.4076, 0.2419], ["O", 0.5771, 0.911, 0.244], ["Zr", 0.2001, 0.5528, 0.0008], ["Si", 0.7552, 0.4123, 0.8871], ["Zr", 0.9628, 0.2366, 0.9964], ["O", 0.4162, 0.5852, 0.728], ["N", 0.0765, 0.6603, 0.0618], ["O", 0.3055, 0.8566, 0.3385], ["O", 0.4661, 0.9295, 0.5544], ["Si", 0.2814, 0.379, 0.4701], ["Si", 0.1834, 0.8546, 0.272], ["O", 0.0573, 0.2984, 0.1137], ["Zr", 0.6216, 0.804, 0.1165], ["Si", 0.0335, 0.734, 0.951], ["O", 0.6548, 0.3405, 0.8343], ["Si", 0.0986, 0.6648, 0.72], ["O", 0.7781, 0.94, 0.1591], ["N", 0.4845, 0.77, 0.8736], ["O", 0.1211, 0.6794, 0.8568], ["Zr", 0.4156, 0.951, 0.2183], ["O", 0.1424, 0.7279, 0.2746], ["N", 0.0854, 0.2125, 0.8682], ["O", 0.4754, 0.4317, 0.0619], ["Si", 0.1448, 0.0882, 0.8372], ["Si", 0.0935, 0.9233, 0.6479], ["O", 0.8106, 0.0374, 0.7187], ["O", 0.7911, 0.1457, 0.331], ["Si", 0.6731, 0.0494, 0.7456], ["O", 0.3659, 0.2981, 0.3938], ["N", 0.8884, 0.0616, 0.9663], ["O", 0.2497, 0.2883, 0.5639], ["O", 0.9954, 0.137, 0.2871], ["Si", 0.1813, 0.3196, 0.8791], ["Si", 0.5043, 0.3093, 0.11], ["Zr", 0.7235, 0.9999, 0.3613], ["Si", 0.3353, 0.167, 0.4127], ["Si", 0.6958, 0.6036, 0.2226], ["Si", 0.8562, 0.9515, 0.615], ["O", 0.4748, 0.2327, 0.7873], ["O", 0.7461, 0.6585, 0.5836], ["N", 0.82, 0.2446, 0.1339], ["O", 0.5987, 0.0986, 0.6418], ["Si", 0.3252, 0.5863, 0.6251], ["O", 0.4039, 0.0371, 0.0838], ["N", 0.9338, 0.347, 0.3154], ["Si", 0.3864, 0.7695, 0.978], ["N", 0.9104, 0.7592, 0.8927], ["N", 0.9956, 0.5533, 0.2522], ["O", 0.6907, 0.733, 0.8232], ["O", 0.258, 0.1037, 0.7648], ["Si", 0.5715, 0.5201, 0.0299], ["O", 0.2115, 0.4842, 0.146], ["O", 0.6951, 0.4351, 0.0218], ["O", 0.6184, 0.9261, 0.7582], ["O", 0.1093, 0.9537, 0.3244], ["Zr", 0.9231, 0.9268, 0.8537], ["O", 0.0667, 0.8692, 0.9807], ["O", 0.2555, 0.348, 0.7707], ["Zr", 0.8279, 0.6704, 0.753], ["O", 0.2003, 0.5874, 0.676], ["O", 0.284, 0.8515, 0.946], ["O", 0.5555, 0.5526, 0.9001], ["O", 0.9648, 0.7937, 0.1946], ["O", 0.7672, 0.9704, 0.5201], ["N", 0.0703, 0.9828, 0.7767]]}, "structure_after_r2scan": {"lattice_angstrom": [[12.283, -0.199, -0.601], [-0.199, 11.946, -0.332], [-0.601, -0.332, 11.849]], "sites_fractional": [["O", 0.8513, 0.8259, 0.6978], ["O", 0.2701, 0.2765, 0.0118], ["O", 0.5513, 0.0265, 0.4091], ["O", 0.1382, 0.4327, 0.9228], ["Si", 0.6062, 0.8284, 0.8475], ["Si", 0.5079, 0.0436, 0.5336], ["Si", 0.8534, 0.8453, 0.2231], ["Si", 0.7521, 0.5954, 0.4588], ["O", 0.9606, 0.9459, 0.5747], ["O", 0.0814, 0.7765, 0.665], ["N", 0.7915, 0.4978, 0.2059], ["Si", 0.205, 0.9165, 0.0104], ["O", 0.3075, 0.7144, 0.5693], ["N", 0.614, 0.6233, 0.1066], ["O", 0.9587, 0.6012, 0.7025], ["Zr", 0.7545, 0.0653, 0.0251], ["Si", 0.4413, 0.625, 0.8589], ["O", 0.8665, 0.5548, 0.4254], ["O", 0.1694, 0.3928, 0.3897], ["Si", 0.7505, 0.3695, 0.1376], ["O", 0.8573, 0.9321, 0.3317], ["Si", 0.9035, 0.4934, 0.3051], ["O", 0.2032, 0.0448, 0.9729], ["Si", 0.0478, 0.6828, 0.2018], ["O", 0.6361, 0.338, 0.1878], ["O", 0.1708, 0.1555, 0.193], ["Si", 0.1143, 0.1064, 0.2975], ["O", 0.6641, 0.5978, 0.3513], ["O", 0.3219, 0.4995, 0.5316], ["O", 0.5576, 0.2264, 0.002], ["O", 0.4341, 0.2655, 0.1788], ["N", 0.3564, 0.6357, 0.9664], ["O", 0.4604, 0.8168, 0.1137], ["Si", 0.5809, 0.2139, 0.8674], ["O", 0.1998, 0.1415, 0.4106], ["N", 0.6714, 0.1101, 0.8655], ["N", 0.7555, 0.7451, 0.2284], ["O", 0.178, 0.9391, 0.5812], ["O", 0.8512, 0.3295, 0.901], ["Si", 0.8859, 0.2304, 0.2691], ["Zr", 0.31, 0.1631, 0.1195], ["Zr", 0.3258, 0.2161, 0.705], ["O", 0.2426, 0.909, 0.1462], ["Zr", 0.3024, 0.8646, 0.5226], ["O", 0.7684, 0.5116, 0.8157], ["O", 0.3665, 0.1018, 0.2993], ["O", 0.4031, 0.131, 0.526], ["O", 0.6524, 0.9034, 0.9656], ["Zr", 0.1015, 0.4166, 0.2365], ["O", 0.6155, 0.9434, 0.2287], ["Zr", 0.2084, 0.5591, 0.0154], ["Si", 0.7449, 0.4002, 0.8749], ["Zr", 0.9586, 0.2339, 0.9789], ["O", 0.3872, 0.5911, 0.7328], ["N", 0.0821, 0.6596, 0.0669], ["O", 0.3141, 0.8862, 0.3507], ["O", 0.4467, 0.9308, 0.5696], ["Si", 0.2732, 0.3785, 0.4775], ["Si", 0.1984, 0.8767, 0.2667], ["O", 0.0407, 0.3199, 0.1007], ["Zr", 0.6384, 0.8096, 0.108], ["Si", 0.0379, 0.7285, 0.953], ["O", 0.6388, 0.326, 0.8217], ["Si", 0.0795, 0.6544, 0.7197], ["O", 0.7949, 0.9179, 0.1203], ["N", 0.4883, 0.766, 0.8849], ["O", 0.1168, 0.6725, 0.8593], ["Zr", 0.449, 0.9652, 0.2381], ["O", 0.1556, 0.7499, 0.2754], ["N", 0.0889, 0.2077, 0.8746], ["O", 0.4901, 0.4274, 0.0504], ["Si", 0.1434, 0.0831, 0.8423], ["Si", 0.073, 0.9105, 0.6506], ["O", 0.8025, 0.0201, 0.7181], ["O", 0.7903, 0.1615, 0.3318], ["Si", 0.6708, 0.0367, 0.7402], ["O", 0.3581, 0.3053, 0.4051], ["N", 0.8948, 0.0585, 0.9654], ["O", 0.2559, 0.2989, 0.579], ["O", 0.9899, 0.146, 0.2851], ["Si", 0.1904, 0.3115, 0.9033], ["Si", 0.5237, 0.3111, 0.1059], ["Zr", 0.7263, 0.0135, 0.3656], ["Si", 0.3309, 0.1723, 0.4092], ["Si", 0.7081, 0.611, 0.2195], ["Si", 0.8385, 0.9292, 0.6149], ["O", 0.4712, 0.1921, 0.7843], ["O", 0.7342, 0.6291, 0.5823], ["N", 0.8185, 0.2419, 0.1246], ["O", 0.6064, 0.089, 0.6278], ["Si", 0.2954, 0.5942, 0.6257], ["O", 0.4203, 0.0395, 0.1027], ["N", 0.9357, 0.3598, 0.311], ["Si", 0.3977, 0.7742, 0.9881], ["N", 0.9119, 0.7516, 0.8968], ["N", 0.013, 0.565, 0.2633], ["O", 0.6848, 0.7305, 0.8191], ["O", 0.2426, 0.0943, 0.7637], ["Si", 0.5805, 0.5152, 0.0145], ["O", 0.2185, 0.4971, 0.1628], ["O", 0.6992, 0.4312, 0.0081], ["O", 0.6077, 0.9158, 0.7477], ["O", 0.1115, 0.9687, 0.2955], ["Zr", 0.9234, 0.918, 0.8573], ["O", 0.0815, 0.8648, 0.9807], ["O", 0.2729, 0.3278, 0.8067], ["Zr", 0.8153, 0.6577, 0.7563], ["O", 0.1741, 0.5817, 0.6668], ["O", 0.2964, 0.8521, 0.9493], ["O", 0.543, 0.543, 0.8856], ["O", 0.9638, 0.7866, 0.196], ["O", 0.745, 0.9378, 0.5136], ["N", 0.061, 0.9747, 0.7818]]}, "run_times": ["r²SCAN and HSE06 on the channel's crystal in our DFT code (8 atoms): 28 s on 16 vCPUs (AMD EPYC).", "melt, quench and vibrations of the glass with PET-MAD, 6 runs (113 atoms): 938 to 1,040 s each on 4 vCPUs (Intel Xeon).", "r²SCAN relaxation of the glass in our DFT code, 6 runs (113 atoms): 189 to 367 s each on 16 vCPUs (AMD EPYC).", "levels of the glass in our DFT code, once with HSE06 and twice with dielectric-dependent PBE0, 6 runs (113 atoms): 261 to 456 s each on 16 vCPUs (AMD EPYC, Intel Xeon).", "melt and quench of the insulator on the channel with PET-MAD, 10 runs (257 atoms): 576 to 1,178 s each on 16 vCPUs (AMD EPYC, Intel Xeon).", "r²SCAN relaxation of the stack in our DFT code, 10 runs (257 atoms): 259 to 619 s each on 16 vCPUs (AMD EPYC, Intel Xeon)."]}